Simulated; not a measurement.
{"formula": "ScZn2In", "space_group": "Cmcm", "property": "orbital make-up of the electronic states", "method": {"name": "r²SCAN, with Löwdin's projections of the states", "program": "our DFT code", "known_error": "In our tests on 61 crystals, our DFT code and VASP agreed within 0.05 eV on a centre and 1 point on a share nine times in ten, but another choice of orbitals often changes a share by 10 to 60% of itself, and typically moves a centre by 0.1 eV, or by 0.3 for an early metal's d and 0.7 for a metal's p."}, "notes": ["Our DFT code projects the states on free atoms' orbitals, made orthogonal by Löwdin's method, and our own script averages over energy, so counts and shares are approximate.", "A shell's centre is the mean energy of the middle 80% of its filled states, over all its element's atoms, and its marks are the means around their 10% and 90% points. Its count includes its share of the bonds, so a formally empty shell has one too.", "In our tests against measurement (in arXiv:1505.05245 and arXiv:2007.11150), r²SCAN put the d states of Zn and Cd 1.6 to 3.2 eV too high.", "Energies are from the Fermi level, and states are counted down to −17 eV. A shell may have gaps between its marks, so its centre is a mean and needn't be a level. Weight in a distant band can pull a mark far out, and the centre too.", "Densities of states are of both spins, and are converged to about 5%, except beside narrow peaks and in dips. Those at the Fermi level are averaged over about 0.1 eV, so beside a steep edge they take in its tail.", "The rest of the states lies in shells that aren't named, such as most elements' outer s, or in no orbital, as between the atoms. Most metals' empty p shells aren't projected on, so their neighbours' counts and shares take in part of that weight.", "The d shell of Sc is wide enough to take in part of the neighbours' states, so its weight in the filled states and at the Fermi level can be too high.", "These states are calculated without spin–orbit coupling, which would split In 5p."], "structure": {"cell": {"a": 6.017, "b": 10.604, "c": 4.556}, "sites": [["Sc", "4c", 0, 0.1683, 0.25], ["Zn", "8g", 0.2331, 0.9232, 0.25], ["In", "4c", 0, 0.6533, 0.25]], "relaxed_in": "r²SCAN", "starting_structure": "a calculated one from the Open Quantum Materials Database"}, "values": {"filled_shells": {"Sc 3d": {"electrons_per_atom": 2.3, "centre_eV": -1.72, "lower_mark_eV": -5.4, "upper_mark_eV": -0.2}, "Zn 3d": {"electrons_per_atom": 10.0, "centre_eV": -7.56, "lower_mark_eV": -7.9, "upper_mark_eV": -7.3}, "In 5s": {"electrons_per_atom": 1.4, "centre_eV": -5.98, "lower_mark_eV": -8.7, "upper_mark_eV": -2.6}, "In 5p": {"electrons_per_atom": 3.0, "centre_eV": -2.96, "lower_mark_eV": -7.0, "upper_mark_eV": -0.6}}, "states_at_the_fermi_level_per_eV_per_atom": 0.44, "mean_states_per_eV_per_atom_in_ranges_from_the_fermi_level": {"−1.5 to 0 eV": 0.46, "−0.3 to 0 eV": 0.51, "0 to 0.3 eV": 0.33, "0 to 1.5 eV": 0.4}, "shares_at_the_fermi_level_percent": {"Sc 3d": 53, "In 5p": 23, "In 5s": 1, "Zn 3d": 1, "the rest": 21}, "states_at_the_fermi_level_per_eV_per_atom_of_its_element": {"Sc 3d": 0.94, "Zn 3d": 0.012, "In 5s": 0.026, "In 5p": 0.41}}, "ground_state": {"method": "r²SCAN", "program": "our DFT code", "energy_above_hull_meV_per_atom": 56, "magnetic_order": "none"}, "notes_on_the_results": {"notes": ["Within 1.5 eV of the Fermi level the density of states, per eV and atom and averaged over about 0.1 eV, is highest (0.57) at +0.90 eV. Within 1.5 eV of the Fermi level it is lowest (0.30) at +0.25 eV."]}, "run_times": {"this_property": ["Our DFT code, r²SCAN single point with density of states (8 atoms, 392 k-points, 2,535-point k-mesh for the density of states): 23 s on 16 vCPUs (AMD EPYC)."]}}